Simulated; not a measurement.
{"molecule": "RhOBr", "what": "How bromooxorhodium ionises, takes up an electron and breaks into ions, in the gas", "formula": "BrORh", "about": "Each species is calculated as one molecule in vacuum, in its lowest form found. Molecules are chosen to fill series, and some have never been made.", "series": ["The ions of MOBr, in the gas", "The ions of Rh(O)X, in the gas", "The ions of RhOBrₙ, in the gas", "Ions by the loss of O from MOBr, in the gas", "Ions by the loss of O from Rh(O)X, in the gas", "Ions by the loss of O from RhOBrₙ, in the gas", "Ions by the loss of Br from MOBr, in the gas", "Ions by the loss of X from Rh(O)X, in the gas"], "method": {"program": "PySCF 2.15.1, with density fitting. Our own code converges most of its orbitals, by direct minimisation, moves the atoms, and does some of its sums in a faster order.", "structures": "Relaxed in ωB97X-D3(BJ) and def2-TZVP (def2-SVP on C and H past 12 atoms), with core potentials beyond Kr, and with diffuse s and p functions for an anion. Differences of its forces gave the harmonic vibrations. Hirshfeld's charges and spins rest on spherical, spin-restricted Hartree–Fock atoms in their ground configurations, with fractional fillings.", "search": "A neutral's shapes, conformers and spins were searched with the learned potential OrbMol-v2, and then with DFT. Each ion was relaxed in its likely spins, first in def2-SVP, from the neutral's structure, from forms that the potential proposed and, with up to 8 atoms, from stretched and bent ones. It's the lowest form that any start reached, even if its bonds changed. Other isomers weren't searched for, and may lie lower.", "energies": "Differences of single points on those structures, with all electrons and scalar relativity (X2C), in x2c-TZVPPall with diffuse s, p and d functions (on H, x2c-TZVPall with a diffuse s). Each electronic state is the lowest found in ωB97X-D3(BJ), and the other methods start from it. Open shells are unrestricted, and so is a singlet where that was found to lower it. The main method is ωB97M-V, whose VV10 term is added after convergence, and B2GP-PLYP is a double hybrid. Each species has the spin that is lowest in ωB97M-V, unless all three other functionals put another lower. PBE0, and r²SCAN more so, tend to spread a hole or an extra electron too widely, which makes such ions too stable. An anion counts only if it holds its electron, in ωB97M-V and at its own structure, since the energy of one that doesn't depends on the basis.", "CCSD(T)": "On BHandHLYP's determinant of the same state, in x2c-QZVPPall with diffuse s to f functions (on H, x2c-TZVPPall with diffuse s and p). The empty orbitals are cut to the natural ones with fillings over about 10⁻⁴, and MP2 adds the rest. The valence is correlated, with the outer core of groups 1 to 12 and the filled d shell of groups 13 and 14. It isn't extrapolated to a complete basis.", "shared_terms": "Every method's value includes the same spin–orbit shift, from two-component X2C with Boettger's screening, in a split-valence basis, with 30% exact and 70% non-collinear Slater exchange, whose spin part is scaled where a transition metal's spin would otherwise change. In tests that scaling itself lowered a state by up to 0.14 eV (2% of an ionisation energy), and which states had it isn't recorded. The shift can also miss much of a degenerate level's lowering, which matters most in small radicals of heavy metals. Adiabatic values and thresholds are for 0 K, with the same unscaled zero-point energies. Vertical ones have none. An affinity is positive where the anion lies below the neutral.", "neutrals_whose_search_was_refined_in_PBE0-D3(BJ)_in_dft": ["RhBr"]}, "checks_against_measurements": ["On 24 measured vertical ionisation energies of transition metals' compounds (d⁰ and d¹⁰ halides and oxides, metallocenes and two carbonyls), ωB97M-V is off by a mean of 0.22 eV (2.3%), which passes the limit of 5% that was set beforehand, as do its trends. It had no case like this one, so this counts as unchecked.", "On 23 measured adiabatic ionisation energies of transition metals' compounds (small oxides, carbonyls, Cp compounds and three monofluorides), ωB97M-V is off by a mean of 0.22 eV (2.9%), which passes the limit of 5% that was set beforehand, as do its trends. It had no case like this one, so this counts as unchecked.", "On 36 measured adiabatic electron affinities of transition metals' compounds (mostly oxides and carbonyls, with only two halides), ωB97M-V is off by a mean of 0.20 eV (9.8%), which passes the limit of 12% that was set beforehand, as do its trends. It had no case like this one, so this counts as unchecked.", "On 14 measured vertical detachment energies (two thirds of them of metal halides' closed-shell anions), ωB97M-V is off by a mean of 0.13 eV (2.7%), but that is too few to judge. It gave no value for 1 more. Its mean signed error is -2.0%, and its largest is 0.22 eV. Its differences between related molecules are 17% off, and 5 of the 5 that are clearly not zero have the right sign. The other methods' mean errors are PBE0-D3(BJ) 11.1% on 14, r²SCAN-D4 15.0% on 14, B2GP-PLYP-D3(BJ) 5.4% on 14, CCSD(T) 1.2% on 14.", "On 16 measured thresholds of dissociative ionisation (of halomethanes, three hydrides and three carbonyls), ωB97M-V is off by a mean of 0.25 eV (2.1%), which passes the limit of 3% that was set beforehand, as do its trends. It had no case like this one, so this counts as unchecked.", "Vertical affinities and the other thresholds have no check of their own."], "check_of_the_search": "120 of these molecules, of up to 25 atoms, were drawn at random and calculated again from other starts, with twice the search. Of 63 main-group ones, 59 kept their ionisation energies and adiabatic affinity within 0.05 eV (about 0.5% of an ionisation energy), and in 1 a value changed by over 0.2 eV or only one search found the ion. Of 57 with a transition metal, 54 kept their ionisation energies and adiabatic affinity within 0.05 eV (about 0.5% of an ionisation energy), and in none a value changed by over 0.2 eV or only one search found the ion.", "check_in_a_second_code": "Psi4 1.11 repeated ωB97M-V's single points for 56 small molecules drawn at random, from its own first guess and with no search for the electronic state. Of 99 adiabatic ionisation energies and affinities, 88 agree within 0.02 eV (about 0.2% of an ionisation energy, or 1% of an affinity), and 9 differ by over 0.1 eV. In 8 of those Psi4's total energies are the higher, as they would be if it stopped in a higher state. The median difference is 0.3 meV. ", "doubts": ["Some of these results are doubtful; see the notes after them."], "ionisation": {"vertical_ionisation_energy": {"eV": {"ωB97M-V": 9.88, "PBE0-D3(BJ)": 9.76, "r²SCAN-D4": 9.54, "B2GP-PLYP-D3(BJ)": 10.14, "CCSD(T)": 9.84}, "agreement": "They agree on its sign, and span 0.60 eV (6% of ωB97M-V's).", "of_which_eV": {"spin–orbit": -0.08}}, "adiabatic_ionisation_energy": {"eV": {"ωB97M-V": 9.81, "PBE0-D3(BJ)": 9.65, "r²SCAN-D4": 9.43, "B2GP-PLYP-D3(BJ)": 9.79, "CCSD(T)": 9.76}, "agreement": "They agree on its sign, and span 0.38 eV (4% of ωB97M-V's).", "of_which_eV": {"zero-point": 0.0, "spin–orbit": -0.04}}, "the_ion's_relaxation_from_the_neutral's_structure_in_ωB97M-V_eV": -0.1, "the_orbital_that_is_emptied_in_ωB97M-V": {"percent_on": {"Br 4p": 72, "Rh 4d": 24, "O 2p": 4}, "rms_radius_Å": 1.7, "without_that_electron_it_is_a": "doublet"}}, "attachment": {"vertical_electron_affinity": {"eV": {"ωB97M-V": 2.47, "PBE0-D3(BJ)": 2.35, "r²SCAN-D4": 2.36, "B2GP-PLYP-D3(BJ)": 2.29, "CCSD(T)": 2.51}, "agreement": "They agree on its sign, and span 0.22 eV (9% of ωB97M-V's).", "of_which_eV": {"spin–orbit": 0.02}}, "adiabatic_electron_affinity": {"eV": {"ωB97M-V": 3.06, "PBE0-D3(BJ)": 2.92, "r²SCAN-D4": 2.78, "B2GP-PLYP-D3(BJ)": 2.84, "CCSD(T)": 2.96}, "agreement": "They agree on its sign, and span 0.28 eV (9% of ωB97M-V's).", "of_which_eV": {"zero-point": 0.01, "spin–orbit": -0.01}}, "anion's_vertical_detachment_energy": {"eV": {"ωB97M-V": 3.28, "PBE0-D3(BJ)": 3.22, "r²SCAN-D4": 3.15, "B2GP-PLYP-D3(BJ)": 3.26, "CCSD(T)": 3.22}, "agreement": "They agree on its sign, and span 0.13 eV (4% of ωB97M-V's).", "of_which_eV": {"spin–orbit": -0.12}}, "the_ion's_relaxation_from_the_neutral's_structure_in_ωB97M-V_eV": -0.61, "the_extra_electron's_orbital_in_the_relaxed_anion_in_ωB97M-V": {"percent_on": {"Rh 4d": 46, "Rh 5s": 32, "O 2p": 19}, "rms_radius_Å": 1.5, "without_that_electron_it_is_a": "triplet"}}, "breaking": {"a_threshold_is": "The least energy that an electron has to bring, for two parts at rest in their lowest forms. An ion can appear later than that, since no barrier or rate of breaking is calculated, and attachment happens only at the molecule's resonances, which aren't calculated either. A negative threshold means that the step gives out energy. To break a bond into neutrals or an ion pair, an electron usually has to excite the molecule first, which can take several eV more than the energy given. Only the breaks that are listed were calculated, and another, such as one within a ligand or the loss of H2 or HX, may need less.", "breaks": [{"parts": [{"species": "RhBr", "name": "rhodium monobromide", "spins": {"RhBr": "triplet", "RhBr⁺": "quartet", "RhBr⁻": "doublet"}, "in_ωB97M-V_eV": {"adiabatic ionisation energy": 8.78, "adiabatic electron affinity": 1.59}}, {"species": "O", "name": "oxygen atom", "spins": {"O": "triplet", "O⁺": "quartet", "O⁻": "doublet"}, "in_ωB97M-V_eV": {"adiabatic ionisation energy": 13.79, "adiabatic electron affinity": 1.47}}], "thresholds": [{"bond dissociation energy at 0 K": "RhOBr → RhBr + O", "eV": {"ωB97M-V": 3.49, "PBE0-D3(BJ)": 3.69, "r²SCAN-D4": 4.28, "B2GP-PLYP-D3(BJ)": 4.04, "CCSD(T)": 3.91}, "agreement": "They agree on its sign, and span 0.79 eV (23% of ωB97M-V's).", "of_which_eV": {"zero-point": -0.07, "spin–orbit": -0.05}}, {"dissociative ionisation": "e⁻ + RhOBr → RhBr⁺ + O + 2 e⁻", "eV": {"ωB97M-V": 12.26, "PBE0-D3(BJ)": 12.34, "r²SCAN-D4": 12.83, "B2GP-PLYP-D3(BJ)": 12.78, "CCSD(T)": 12.63}, "agreement": "They agree on its sign, and span 0.57 eV (5% of ωB97M-V's).", "of_which_eV": {"zero-point": -0.07, "spin–orbit": -0.21}, "dissociation_energy_of_RhOBr⁺_into_these_in_ωB97M-V_eV": 2.45}, {"dissociative ionisation": "e⁻ + RhOBr → RhBr + O⁺ + 2 e⁻", "eV": {"ωB97M-V": 17.27, "PBE0-D3(BJ)": 17.52, "r²SCAN-D4": 17.97, "B2GP-PLYP-D3(BJ)": 17.69, "CCSD(T)": 17.41}, "agreement": "They agree on its sign, and span 0.70 eV (4% of ωB97M-V's).", "of_which_eV": {"zero-point": -0.07, "spin–orbit": -0.05}, "dissociation_energy_of_RhOBr⁺_into_these_in_ωB97M-V_eV": 7.46}, {"dissociative attachment": "e⁻ + RhOBr → RhBr⁻ + O", "eV": {"ωB97M-V": 1.89, "PBE0-D3(BJ)": 2.14, "r²SCAN-D4": 2.61, "B2GP-PLYP-D3(BJ)": 2.37, "CCSD(T)": 2.27}, "agreement": "They agree on its sign, and span 0.72 eV (38% of ωB97M-V's).", "of_which_eV": {"zero-point": -0.07, "spin–orbit": -0.12}, "dissociation_energy_of_RhOBr⁻_into_these_in_ωB97M-V_eV": 4.96}, {"dissociative attachment": "e⁻ + RhOBr → RhBr + O⁻", "eV": {"ωB97M-V": 2.02, "PBE0-D3(BJ)": 2.32, "r²SCAN-D4": 2.8, "B2GP-PLYP-D3(BJ)": 2.66, "CCSD(T)": 2.52}, "agreement": "They agree on its sign, and span 0.78 eV (39% of ωB97M-V's).", "of_which_eV": {"zero-point": -0.07, "spin–orbit": -0.05}, "dissociation_energy_of_RhOBr⁻_into_these_in_ωB97M-V_eV": 5.08}, {"ion pair": "e⁻ + RhOBr → RhBr⁺ + O⁻ + e⁻", "eV": {"ωB97M-V": 10.8, "PBE0-D3(BJ)": 10.97, "r²SCAN-D4": 11.34, "B2GP-PLYP-D3(BJ)": 11.4, "CCSD(T)": 11.24}, "agreement": "They agree on its sign, and span 0.60 eV (6% of ωB97M-V's).", "of_which_eV": {"zero-point": -0.07, "spin–orbit": -0.21}}]}, {"parts": [{"species": "RhO", "name": "rhodium monoxide", "spins": {"RhO": "quartet", "RhO⁺": "triplet", "RhO⁻": "triplet"}, "in_ωB97M-V_eV": {"adiabatic ionisation energy": 8.6, "adiabatic electron affinity": 1.2}}, {"species": "Br", "name": "bromine atom", "spins": {"Br": "doublet", "Br⁺": "triplet", "Br⁻": "singlet"}, "in_ωB97M-V_eV": {"adiabatic ionisation energy": 11.71, "adiabatic electron affinity": 3.23}}], "thresholds": [{"bond dissociation energy at 0 K": "RhOBr → RhO + Br", "eV": {"ωB97M-V": 2.64, "PBE0-D3(BJ)": 2.81, "r²SCAN-D4": 3.03, "B2GP-PLYP-D3(BJ)": 2.84, "CCSD(T)": 2.82}, "agreement": "They agree on its sign, and span 0.39 eV (15% of ωB97M-V's).", "of_which_eV": {"zero-point": -0.03, "spin–orbit": -0.14}}, {"dissociative ionisation": "e⁻ + RhOBr → RhO⁺ + Br + 2 e⁻", "eV": {"ωB97M-V": 11.24, "PBE0-D3(BJ)": 11.55, "r²SCAN-D4": 11.86, "B2GP-PLYP-D3(BJ)": 11.52, "CCSD(T)": 11.47}, "agreement": "They agree on its sign, and span 0.62 eV (6% of ωB97M-V's).", "of_which_eV": {"zero-point": -0.02, "spin–orbit": -0.15}, "dissociation_energy_of_RhOBr⁺_into_these_in_ωB97M-V_eV": 1.43}, {"dissociative ionisation": "e⁻ + RhOBr → RhO + Br⁺ + 2 e⁻", "eV": {"ωB97M-V": 14.35, "PBE0-D3(BJ)": 14.56, "r²SCAN-D4": 14.84, "B2GP-PLYP-D3(BJ)": 14.51, "CCSD(T)": 14.5}, "agreement": "They agree on its sign, and span 0.49 eV (3% of ωB97M-V's).", "of_which_eV": {"zero-point": -0.03, "spin–orbit": -0.19}, "dissociation_energy_of_RhOBr⁺_into_these_in_ωB97M-V_eV": 4.54}, {"dissociative attachment": "e⁻ + RhOBr → RhO⁻ + Br", "eV": {"ωB97M-V": 1.44, "PBE0-D3(BJ)": 1.5, "r²SCAN-D4": 1.49, "B2GP-PLYP-D3(BJ)": 1.39, "CCSD(T)": 1.26}, "agreement": "They agree on its sign, and span 0.24 eV (17% of ωB97M-V's).", "of_which_eV": {"zero-point": -0.04, "spin–orbit": -0.15}, "dissociation_energy_of_RhOBr⁻_into_these_in_ωB97M-V_eV": 4.51}, {"dissociative attachment": "e⁻ + RhOBr → RhO + Br⁻", "eV": {"ωB97M-V": -0.59, "PBE0-D3(BJ)": -0.45, "r²SCAN-D4": -0.3, "B2GP-PLYP-D3(BJ)": -0.4, "CCSD(T)": -0.44}, "agreement": "They agree on its sign, and span 0.29 eV (49% of ωB97M-V's).", "of_which_eV": {"zero-point": -0.03, "spin–orbit": 0.02}, "dissociation_energy_of_RhOBr⁻_into_these_in_ωB97M-V_eV": 2.48}, {"ion pair": "e⁻ + RhOBr → RhO⁺ + Br⁻ + e⁻", "eV": {"ωB97M-V": 8.01, "PBE0-D3(BJ)": 8.29, "r²SCAN-D4": 8.54, "B2GP-PLYP-D3(BJ)": 8.28, "CCSD(T)": 8.21}, "agreement": "They agree on its sign, and span 0.53 eV (7% of ωB97M-V's).", "of_which_eV": {"zero-point": -0.02, "spin–orbit": 0.01}}]}], "notes": ["In ωB97M-V the lowest dissociative ionisation here is e⁻ + RhOBr → RhO⁺ + Br + 2 e⁻, at 11.24 eV. It's the lowest in the other methods too.", "In ωB97M-V the lowest dissociative attachment here is e⁻ + RhOBr → RhO + Br⁻, at -0.59 eV. It's the lowest in the other methods too."]}, "structures": [{"species": "RhOBr", "spin": "triplet", "⟨S²⟩_in_ωB97M-V": 2.02, "spins_relaxed": ["singlet", "triplet", "quintet"], "electronic_energies_of_other_low_spins_over_this_one_eV": {"singlet": {"ωB97M-V": 0.27, "PBE0-D3(BJ)": 0.24, "r²SCAN-D4": 0.21, "B2GP-PLYP-D3(BJ)": 0.46, "note": "This is a mixture of spins (⟨S²⟩ is 1.01 in ωB97M-V), so the pure singlet's gap may differ much. It's probably about twice as large."}, "quintet": {"ωB97M-V": 0.54, "PBE0-D3(BJ)": 0.43, "r²SCAN-D4": 0.38, "B2GP-PLYP-D3(BJ)": 0.8}}, "starts_relaxed": {"by the learned potential": 30, "by DFT": 15}, "in_ωB97X-D3(BJ)": {"parts": [{"part": "Rh", "count": 1, "Hirshfeld_charge_e": 0.49, "Hirshfeld_spin": 1.27}, {"part": "O", "count": 1, "distances_Å": {"Rh–O": 1.649}, "Hirshfeld_charge_e": -0.25, "Hirshfeld_spin": 0.68}, {"part": "Br", "count": 1, "distances_Å": {"Rh–Br": 2.345}, "Hirshfeld_charge_e": -0.24, "Hirshfeld_spin": 0.04}], "angles_degrees": {"Br–Rh–O": [127]}, "zero_point_energy_eV": 0.087, "harmonic_wavenumbers_cm⁻¹": "108 287 1014", "atoms_Å": "Rh 0.000 0.000 0.000; O -1.547 -0.279 0.498; Br 1.306 -1.341 -1.413"}}, {"species": "RhOBr⁺", "spin": "quartet", "⟨S²⟩_in_ωB97M-V": 3.77, "spins_relaxed": ["doublet", "quartet", "sextet"], "electronic_energies_of_other_low_spins_over_this_one_eV": {"doublet": {"ωB97M-V": 0.06, "PBE0-D3(BJ)": 0.11, "r²SCAN-D4": 0.14, "B2GP-PLYP-D3(BJ)": 0.15, "note": "This is a mixture of spins (⟨S²⟩ is 1.65 in ωB97M-V), so the pure doublet's gap may differ much."}}, "starts_relaxed": {"by the learned potential": 60, "by DFT": 19}, "in_ωB97X-D3(BJ)": {"parts": [{"part": "Rh", "count": 1, "Hirshfeld_charge_e": 0.82, "Hirshfeld_spin": 1.45}, {"part": "O", "count": 1, "distances_Å": {"Rh–O": 1.658}, "Hirshfeld_charge_e": -0.07, "Hirshfeld_spin": 0.95}, {"part": "Br", "count": 1, "distances_Å": {"Rh–Br": 2.287}, "Hirshfeld_charge_e": 0.24, "Hirshfeld_spin": 0.6}], "angles_degrees": {"Br–Rh–O": [103]}, "zero_point_energy_eV": 0.089, "harmonic_wavenumbers_cm⁻¹": "175 285 968", "atoms_Å": "Rh 0.000 0.000 0.000; O -1.236 -1.099 0.117; Br 0.532 0.426 2.183"}}, {"species": "RhOBr⁻", "spin": "quartet", "⟨S²⟩_in_ωB97M-V": 3.77, "spins_relaxed": ["doublet", "quartet", "sextet"], "electronic_energies_of_other_low_spins_over_this_one_eV": {"doublet": {"ωB97M-V": 0.35, "PBE0-D3(BJ)": 0.27, "r²SCAN-D4": 0.16, "B2GP-PLYP-D3(BJ)": 0.32, "note": "This is a mixture of spins (⟨S²⟩ is 1.77 in ωB97M-V), so the pure doublet's gap may differ much."}}, "starts_relaxed": {"by the learned potential": 44, "by DFT": 17}, "in_ωB97X-D3(BJ)": {"parts": [{"part": "Rh", "count": 1, "Hirshfeld_charge_e": 0.06, "Hirshfeld_spin": 2.09}, {"part": "O", "count": 1, "distances_Å": {"Rh–O": 1.738}, "Hirshfeld_charge_e": -0.52, "Hirshfeld_spin": 0.81}, {"part": "Br", "count": 1, "distances_Å": {"Rh–Br": 2.512}, "Hirshfeld_charge_e": -0.54, "Hirshfeld_spin": 0.1}], "angles_degrees": {"Br–Rh–O": [180]}, "zero_point_energy_eV": 0.079, "harmonic_wavenumbers_cm⁻¹": "107 108 210 854", "atoms_Å": "Rh 0.000 0.000 0.000; O 0.953 -1.438 0.211; Br -1.376 2.079 -0.306"}}], "notes_on_the_results": {"doubts": ["ωB97M-V is 0.50 eV from CCSD(T) for e⁻ + RhOBr → RhBr + O⁻ (and over 0.35 eV for 4 more thresholds), so the main value is unsure.", "CCSD(T) is unsure, since its triples move it by 0.85 eV for e⁻ + RhOBr → RhBr + O⁺ + 2 e⁻ (and over 0.6 eV for 4 more thresholds).", "The doublet of RhOBr⁺ lies too close to its quartet to be sure of its spin.", "In the reference determinant of CCSD(T), RhBr⁻ is a mixture of spins (⟨S²⟩ is 1.49, against 0.75 for a pure doublet), which makes CCSD(T) less sure.", "In the reference determinant of CCSD(T), RhO⁻ is a mixture of spins (⟨S²⟩ is 2.23, against 2.00 for a pure triplet), which makes CCSD(T) less sure.", "In ωB97M-V, RhOBr⁺ at the neutral's structure is a mixture of spins (⟨S²⟩ is 1.57, against 0.75 for a pure doublet), and no energy is corrected for that.", "In the reference determinant of CCSD(T), RhOBr⁻ at the neutral's structure is a mixture of spins (⟨S²⟩ is 1.10, against 0.75 for a pure doublet), which makes CCSD(T) and B2GP-PLYP-D3(BJ) less sure."]}, "run_times": ["search over shapes, conformers and spins, with the learned potential OrbMol-v2, 2 runs (2 to 3 atoms): 12 to 13 s each on 4 vCPUs (AMD EPYC).", "ωB97X-D3(BJ) relaxations of a neutral species, with its vibrations, and its single points in four functionals and with spin–orbit coupling, and its ions at that structure, its Hartree–Fock orbitals and its dipole in small fields, in PySCF, 5 runs (1 to 3 atoms): 18 to 1,270 s each on 4 vCPUs (AMD EPYC).", "CCSD(T) in a quadruple-zeta basis, in PySCF, 12 runs (2 to 3 atoms): 45 to 828 s each on 8 vCPUs (AMD EPYC, Intel Xeon).", "search over the ions' shapes, conformers and spins, with the learned potential OrbMol-v2 (3 atoms): 34 s on 4 vCPUs (AMD EPYC).", "ωB97X-D3(BJ) relaxations of a cation, with its vibrations, and its single points in four functionals and with spin–orbit coupling, in PySCF, 5 runs (1 to 3 atoms): 7 to 721 s each on 4 vCPUs (AMD EPYC).", "ωB97X-D3(BJ) relaxations of an anion, with its vibrations, and its single points in four functionals and with spin–orbit coupling, in PySCF, 5 runs (1 to 3 atoms): 10 to 1,263 s each on 4 vCPUs (AMD EPYC, Intel Xeon).", "CCSD(T) in a quadruple-zeta basis, in PySCF, 6 runs (1 atoms): 5 to 16 s each on 4 vCPUs (AMD EPYC)."]}